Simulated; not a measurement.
{"formula": "NiSO4·H2O", "space_group": "C2/c", "property": "relaxed structure and ground state", "method": {"name": "r²SCAN0", "program": "dft", "in_general": "The crystal is relaxed with density functional theory in a plane-wave PAW code, using r²SCAN0, a hybrid of r²SCAN with a quarter of exact exchange, with spin. DFT starts from a learned potential's guess (PET-MAD or PET-OMat) where that lies near the starting structure, and from the starting structure too where the guess goes far. A few collinear magnetic orders are tried wherever a moment survives, and the relaxation keeps the starting symmetry unless such an order lowers it. All this is at 0 K, for perfectly ordered crystals, without zero-point energy, spin–orbit coupling, a Hubbard U or long-range dispersion forces. Here r²SCAN relaxes each crystal first and searches its magnetic orders. r²SCAN0 then relaxes it again on a coarser k-mesh, and its energy is corrected to the usual mesh by the change that r²SCAN shows between the two. In HSE06, where we tested it, that leaves an error of about 2 meV per atom in an insulator, and up to 20 in a metal. Where both functionals give a crystal no moments and a gap of over 0.15 eV, and r²SCAN shows that the coarser mesh displaces its structure, that is corrected in the same way.", "caveats": ["Elemental Ni's magnetic order and energy are in doubt, since its d orbitals have several states. In our tests in HSE06, a ferromagnet of lower symmetry lay 0.05 eV per atom below the cubic one that was compared."]}, "notes": ["Elemental Ni's magnetic order and energy are in doubt, since its d orbitals have several states. In our tests in HSE06, a ferromagnet of lower symmetry lay 0.05 eV per atom below the cubic one that was compared."], "values": {"volume_Å3_per_atom": 9.44, "density_g_per_cm3": 3.38, "formation_energy_eV_per_atom": -1.542, "band_gap_eV": 7.62, "least_direct_gap_eV": 7.62, "magnetic_order": "antiferromagnetic", "net_spin_moment_μB_per_formula_unit": 0.0, "largest_atomic_spin_moment_μB": 1.77}, "structure": {"cell": {"a": 6.744, "b": 7.647, "c": 7.379, "beta": 116.74}, "sites": [["Ni", "4c", 0.25, 0.25, 0], ["H", "8f", 0.0858, 0.0454, 0.7034], ["S", "4e", 0, 0.4105, 0.25], ["O", "4e", 0, 0.8796, 0.25], ["O", "8f", 0.0192, 0.3019, 0.0968], ["O", "8f", 0.199, 0.4775, 0.8441]], "relaxed_in": "r²SCAN0", "starting_structure": "a measured one from the Crystallography Open Database", "before_relaxation": {"space_group": "C2/c", "cell": {"a": 6.804, "b": 7.618, "c": 7.399, "beta": 117.01}, "sites": [["Ni", "4c", 0.25, 0.25, 0], ["H", "8f", 0.065, 0.055, 0.706], ["S", "4e", 0, 0.4076, 0.25], ["O", "4e", 0, 0.8806, 0.25], ["O", "8f", 0.0178, 0.2977, 0.0953], ["O", "8f", 0.1995, 0.4789, 0.8445]]}}, "measured": ["Measured at 113 K: a = 6.804 Å, b = 7.618 Å, c = 7.399 Å and β = 117.01° (Talla et al., American Mineralogist 105, 1472, 2020; COD 9017870). The relaxed volume is 0.5% smaller. In the measured cell, the relaxed fractional coordinates put every atom but H within 0.04 Å of its measured place, and every H within 0.17 Å. A measured place of H is often rough, above all where it was found with X-rays, which hardly see H and put it too near the atom that it is bonded to."], "notes_on_the_results": {"notes": ["Relaxed NiSO₄·H₂O: space group C2/c, 18 atoms in the primitive cell, 9.44 Å³ per atom, 3.38 g/cm³", "Neighbours: Ni has 6 O (2 at 2.02, 2 at 2.03 and 2 at 2.10 Å) [NiO₆ octahedron, angles 86 to 94°]. H has 1 O at 0.98 Å, and faces 1 O at 1.72 Å (O–H···O 159°). S has 4 O (2 at 1.45 and 2 at 1.48 Å). O1 has 2 H at 0.98 Å (108° apart) and 2 Ni at 2.10 Å (Ni–O–Ni 124°). O2 has 1 S at 1.45 Å and 1 Ni at 2.02 Å (S–O–Ni 138°). O3 has 1 S at 1.48 Å and 1 Ni at 2.03 Å (S–O–Ni 131°). The shortest Ni–Ni distance is 3.71 Å.", "DFT ends in this structure both from the starting structure and from a learned potential's guess. Those two relaxations were in r²SCAN, from whose result r²SCAN0 went on.", "Formation energy: −1.542 eV per atom, from fcc Ni (space group Fm-3m, antiferromagnetic in the lowest state that our search found in r²SCAN0, unlike the real metal), H₂ molecules, orthorhombic S₈ (space group Fddd) and O₂ molecules.", "Magnetism: antiferromagnetic, with no net moment. Spins are opposed in all of the Ni–Ni pairs at 3.71 Å and in all at 5.10 Å. The spins form alternating (100) layers, 3.0 Å apart. The moments within atomic spheres, whose radii are about 0.4 of each atom's shortest bond and so grow with it, are Ni ±1.77 μB. r²SCAN searched the magnetic orders from ten collinear starts, and its best with opposed spins was then relaxed in r²SCAN0, as were parallel spins. In r²SCAN0 it lies 1.3 meV per Ni below them. In r²SCAN itself, the best order with opposed spins lies 4.6 meV per Ni below parallel spins.", "r²SCAN had relaxed the crystal to 9.49 Å³ per atom.", "Band gap (r²SCAN0): 7.62 eV, direct. That is in the zone of the magnetic cell, which is twice as large as the crystal's primitive cell and folds its bands. On this structure r²SCAN's gap is 3.20 eV, and its least direct gap is 3.21 eV."]}, "run_times": {"this_calculation": ["r²SCAN single point, 11 runs: from 5 s (18 atoms, 36 k-points, light settings) to 17 s (36 atoms, 12 k-points, spin-polarised) on 4 vCPUs, summing to 1.7 min.", "r²SCAN single point, 11 runs (spin-polarised): from 5 s (36 atoms, 24 k-points, light settings) to 21 s (18 atoms, 243 k-points) on 16 vCPUs, summing to 1.9 min.", "r²SCAN relaxation, 2 runs (18 atoms, spin-polarised): 10 s (63 k-points, 7 steps) and 11 s (36 k-points, 9 steps) on 16 vCPUs (AMD EPYC).", "r²SCAN0 single point, 2 runs (spin-polarised): 39 s (18 atoms, 24 k-points) and 42 s (36 atoms, 12 k-points) on 16 vCPUs (Intel Xeon).", "PBEsol+U single point, 2 runs (spin-polarised): 7 s (18 atoms, 18 k-points) and 10 s (36 atoms, 8 k-points) on 4 vCPUs (Intel Xeon).", "r²SCAN0 single point, 2 runs (spin-polarised): 55 s (18 atoms, 24 k-points) and 4.7 min (36 atoms, 12 k-points) on 16 vCPUs.", "r²SCAN0 relaxation, 2 runs (spin-polarised, 6 steps): 2.0 min (36 atoms, 12 k-points) and 2.2 min (18 atoms, 24 k-points) on 16 vCPUs.", "r²SCAN single point with band energies, 2 runs (36 atoms, 120 k-points, spin-polarised): 18 s (bands at 25 k-points) and 39 s (bands at 75 k-points) on 16 vCPUs.", "r²SCAN0 single point with band energies (36 atoms, 20 k-points, bands at 4 k-points, spin-polarised): 57 s on 16 vCPUs (AMD EPYC).", "Together these used 4.2 vCPU-hours."]}}